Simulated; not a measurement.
{"formula": "NiSi", "space_group": "C2/m", "property": "electric field gradients and quadrupole couplings", "method": {"name": "r²SCAN", "program": "our DFT code", "known_error": "In our tests on 74 crystals, 83 quadrupole couplings of various elements lay typically 10% from the measured ones, and within 25% four times in five, though small ones can be far off."}, "notes": ["The gradients are for atoms at rest. Vzz is the tensor's principal value of largest size. A coupling is the size of eQVzz/h, for the isotope's tabulated quadrupole moment Q (Stone, IAEA, INDC(NDS)-0833, 2021).", "The gradient at Ni is less sure than the known error says. In our repeats of gradients over 0.3 × 10²¹ V/m² that passed our other checks, our DFT code's and VASP's sizes differed by over a quarter at 17 of 48 sites of Ni and 12 of 44 of Ir, against 4% of all others."], "caution": "Some of these results are doubtful; see the notes after them.", "structure": {"cell": {"a": 7.859, "b": 2.98, "c": 5.646, "beta": 133.56}, "sites": [["Ni", "4i", 0.0646, 0, 0.3453], ["Si", "4i", 0.2806, 0, 0.213]], "relaxed_in": "r²SCAN", "starting_structure": "a calculated one from the Alexandria database"}, "values": {"sites": {"Ni": {"Vzz_1e21_V_per_m2": 1.39, "asymmetry": 0.42, "Vzz_axis": "along b", "isotope": "61Ni", "quadrupole_coupling_size_MHz": 5.43, "highest_NQR_line_MHz": 2.79}, "Si": {"Vzz_1e21_V_per_m2": 2.97, "asymmetry": 0.82}}}, "ground_state": {"method": "r²SCAN", "program": "our DFT code", "energy_above_hull_meV_per_atom": 80, "magnetic_order": "none"}, "notes_on_the_results": {"notes": ["By Löwdin's projections, Ni's d orbitals hold 8.90 electrons, and dxy + dx²−y² − (dxz + dyz)/2 − dz² is −0.07, with z along the axis of Vzz. These counts move charge from anions to cations, so they compare only between sites with like neighbours, and to about 0.03 electron. A positive imbalance makes Vzz more positive, but uneven p orbitals, which aren't counted, often outweigh it.", "At Si, a coarser mesh of k-points may change the gradient by up to a quarter, or by 0.04 × 10²¹ V/m² where it is small.", "Where the asymmetry is near 1, Vzz's sign and axis say little.", "The remaining notes are on the crystal's structure and ground state.", "The crystal lies 80 meV per atom above another structure of this formula, a measured one (COD 2300558) in space group Pnma."]}, "run_times": {"this_property": ["Our DFT code, r²SCAN single point with electric field gradients, 2 runs (4 atoms): 18 s (21,000 k-points) and 23 s (8,820 k-points) on 16 vCPUs.", "Our DFT code, r²SCAN single point (4 atoms, 4,320 k-points): 15 s on 16 vCPUs (Intel Xeon).", "Together these used 15 vCPU-minutes."]}}